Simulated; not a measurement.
{"formula": "MgRu5Al6", "space_group": "Immm", "property": "optical response and colour of a metal", "method": {"name": "r²SCAN", "program": "dft", "known_error": "In our tests on 21 metals, its reflectance near 633 nm missed the measured one by 4 percentage points in the median, but by 19 to 28 in copper, TiN and AuAl₂, and in an earlier test by 38 in VN."}, "notes": ["The spectrum is that of independent particles, without local fields or spin–orbit coupling. The free electrons' damping isn't calculated, but taken as 0.1 eV. The transitions between bands are smeared by 0.1 eV, and their lifetimes, which would smooth peaks and dips, are left out.", "A reflectance is a flat surface's at normal incidence, and the colour is that of its mirror reflection in daylight. They and ε are means over polarisations. The film is free-standing and has that mean ε, and the sunlight is AM1.5G. The sphere is far smaller than the wavelength, and a value for a range is a mean over photon energy.", "The lowest plasmon is taken as the first energy at which ε₁ rises through zero with an ε₂ under 2, or under 5 if that zero is sharp. The strongest peak of energy loss can lie far higher. Over 8 eV ε₁ often grazes zero, so the plasmon can be many eV wide, and another zero could have counted. Its energy hasn't been tested against measurement."], "structure": {"cell": {"a": 4.25, "b": 6.166, "c": 12.561}, "sites": [["Mg", "2a", 0, 0, 0], ["Ru", "2d", 0.5, 0, 0.5], ["Ru", "4i", 0, 0, 0.3296], ["Ru", "4j", 0.5, 0, 0.1496], ["Al", "4h", 0, 0.2162, 0.5], ["Al", "8l", 0, 0.2685, 0.1763]], "relaxed_in": "r²SCAN", "starting_structure": "a guess, made by putting other elements into another crystal's structure, and relaxing or resizing it with learned potentials"}, "values": {"unscreened_plasma_energy_of_free_electrons_eV": 3.76, "least_unscreened_plasma_energy_over_polarisations_eV": 3.03, "polarisation_of_plasmon_and_onset": "along a", "lowest_plasmon_eV": 22.08, "interband_onset_eV": null, "reflectance_percent": {"450 nm": 45, "550 nm": 49, "633 nm": 54, "650 nm": 54}, "permittivity_at_633_nm": {"ε1": 0.52, "ε2": 21}, "interband_ε2": {"0.5 eV": 21, "0.75 eV": 26, "1 eV": 25, "1.25 eV": 23, "1.5 eV": 23, "2 eV": 20, "3 eV": 11, "5 eV": 6.7}, "colour_CIELAB": {"L*": 76, "a*": 2, "b*": 5, "C*": 5}, "sunlight_absorbed_by_an_opaque_piece_percent": 48, "daylight_through_a_10_nm_film_percent": 27, "width_of_hyperbolic_range_eV": 0.0, "absorption_of_a_small_sphere_in_water_um2_per_um3": {"400 to 700 nm": 17, "700 to 1350 nm": 5.4}, "mean_interband_ε2_from_800_to_2500_nm": 24}, "ground_state": {"method": "r²SCAN", "program": "dft", "energy_above_hull_meV_per_atom": 0, "magnetic_order": "none"}, "notes_on_the_results": {"notes": ["The free electrons' plasma energy is 3.76 eV (4.6 along a, 3.5 along b and 3.0 along c). The plasmon is given for light polarised along a, where the crystal conducts best. That polarisation's ε₁ first rises through zero at 1.11 eV, but with an ε₂ of 16 that is too damped to count as a plasmon. The lowest zero that is sharp, or has little loss, is the plasmon at 22.08 eV.", "Up to 8 eV, the mean ε₂ of the transitions between bands has a local peak of 28 at 0.8 eV. For light polarised along a, the ε₂ of the transitions between bands is already over 1 at 0.3 eV, the lowest energy that is looked at, so no onset is given. A clear window, in which it stays under 1 just above the plasmon, is looked for only where the plasmon lies under 5 eV.", "At 633 nm, by axis, ε is 2.4 + 20i along a, −1.4 + 24i along b and 0.57 + 19i along c. Depending on the polarisation, it reflects 52% along a, 57% along b and 52% along c, a contrast of 6 points by the unrounded values.", "The absorption of a small sphere of it in water has no strong, clear peak between 0.5 and 5 eV, but rises to 43 μm² per μm³ by 5 eV. The sphere's plasmon needs ε₁ near −3.5 and a small ε₂.", "From 1.83 eV to 3.39 eV, ε₁ is negative for one polarisation and positive for another, and that is the widest of several such stretches. But to count as hyperbolic it has to be larger in size than ε₂ in both, and no such range is 0.05 eV wide. Within that stretch it comes nearest at 2.28 eV, where ε is −0.08 + 13i along a, −3.1 + 18i along b and 3.9 + 13i along c."]}, "run_times": {"this_property": ["r²SCAN single point with independent-particle optics (12 atoms, 360 k-points, 180-point k-mesh for the optics, 132 bands, k·p interpolation between the k-points): 1.8 min on 4 vCPUs (AMD EPYC)."]}}